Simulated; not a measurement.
{"formula": "Y2VO4(AsO4)", "space_group": "I-4m2", "property": "refractive index and optical absorption", "method": {"name": "r²SCAN by independent particles, moved to HSE06's gap, without excitons, local fields, phonons or spin–orbit coupling", "program": "dft", "known_error": "In our tests on 54 crystals with direct gaps over 1.2 eV, it missed the refractive index measured below the gap by 3% on average, while Abbe numbers were about a quarter too high, and absorption near the edge was often only half the measured."}, "notes": ["The onsets share the error of HSE06's gap. In our tests on 35 oxides of early transition metals to which it gave over 4 eV, HSE06's gap was always wider than the measured one, mostly an edge of absorption, by 1.0 eV on average.", "The remaining notes are on the crystal's structure and ground state.", "In our tests on thirteen oxides of pentavalent V, the gap in r²SCAN was from 13% narrower than the measured one to 30% wider, and more often wider."], "values": {"refractive_index_at_long_wavelengths": 1.91, "electronic_permittivity": 3.64, "refractive_index_at_589_nm": 1.94, "refractive_index_at_589_nm_by_polarisation": {"across c": 1.89, "along c": 2.04}, "birefringence_at_long_wavelengths": 0.137, "birefringence_at_589_nm": 0.147, "abbe_number": 36, "onset_of_direct_absorption_at_1_per_μm_eV": 5.09, "onset_above_band_gap_eV": 0.03, "onset_of_direct_absorption_at_10_per_μm_eV": 5.45, "direct_absorption_at_589_nm_per_μm": 0, "efficiency_of_an_ideal_solar_cell_0.5_μm_thick_by_direct_absorption_percent": 0.0}, "structure": {"cell": {"a": 7.099, "c": 6.291}, "sites": [["Y", "2a", 0, 0, 0], ["Y", "2c", 0, 0.5, 0.25], ["V", "2b", 0, 0, 0.5], ["As", "2d", 0, 0.5, 0.75], ["O", "8i", 0.1837, 0, 0.6747], ["O", "8i", 0.3187, 0, 0.0765]], "relaxed_in": "r²SCAN", "starting_structure": "a calculated one, made by putting other elements into a structure from the Materials Project or the Crystallography Open Database and relaxing it with the learned potential PET-OMat"}, "ground_state": {"method": "r²SCAN", "program": "dft", "energy_above_hull_meV_per_atom": 0, "magnetic_order": "none"}, "notes_on_the_results": {"notes": ["Every transition is moved up by 1.22 eV, which makes the least direct gap 5.06 eV, as in HSE06. That is also its band gap.", "The transition across r²SCAN's least direct gap, at Γ, is weak: its Kane energy 2|p|²/m is 0.31 eV, as a mean over polarisations (0.00 across c and 0.94 along c). The first transition at that point whose mean Kane energy is 1 eV or more lies 2.23 eV higher.", "Some polarisation reaches 1 per μm at 5.06 eV, and at 5.33 eV all of them do, a spread of 0.27 eV. By axis, it is first reached at 5.33 eV across c and 5.06 eV along c.", "Up to 12 eV, the mean ε₂, smoothed, has peaks of 3.0 at 5.8 eV, 5.2 at 8.6 eV and 4.8 at 10.2 eV."]}, "run_times": {"this_property": ["HSE06 single point with band energies (12 atoms, 32 k-points, bands at 1 k-point): 18 s on 16 vCPUs (AMD EPYC).", "r²SCAN single point with independent-particle optics, 2 runs (12 atoms, 5×5×5 k-mesh): 16 s (1 k-point for the optics, 36 empty bands) and 2.0 min (51 empty bands) on 4 vCPUs (AMD EPYC).", "Together these used 14 vCPU-minutes."]}}